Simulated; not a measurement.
{"formula": "Cd2TeO5", "space_group": "C2/c", "property": "electric field gradients and quadrupole couplings", "method": {"name": "r²SCAN", "program": "dft", "known_error": "In our tests on 74 crystals, 83 quadrupole couplings of various elements lay typically 10% from the measured ones, and within 25% four times in five, though small ones can be far off."}, "notes": ["The gradients are for atoms at rest. Vzz is the tensor's principal value of largest size. A coupling is the size of eQVzz/h, for the isotope's tabulated quadrupole moment Q (Stone, IAEA, INDC(NDS)-0833, 2021). A site's number counts its element's sites in the structure's order.", "Spin–orbit coupling is left out, which can move the gradients at and beside Te. In our tests it moved some heavy elements' by next to nothing, and Bi's in Bi₂Se₃ by over half.", "The remaining notes are on the crystal's structure and ground state.", "The gap of an oxide of Zn, Cd, In or tetravalent Sn in r²SCAN is often half the real one."], "caution": "Some of these results are doubtful; see the notes after them.", "values": {"sites": {"Cd": {"Vzz_1e21_V_per_m2": 8.45, "asymmetry": 0.84}, "Te": {"Vzz_1e21_V_per_m2": 22.2, "asymmetry": 0.35}, "O1": {"Vzz_1e21_V_per_m2": 10.7, "asymmetry": 0.81, "Vzz_axis": "along c", "isotope": "17O", "quadrupole_coupling_size_MHz": 6.65, "highest_NQR_line_MHz": 1.81}, "O2": {"Vzz_1e21_V_per_m2": 12.5, "asymmetry": 0.5, "Vzz_axis": "towards a neighbouring Te", "isotope": "17O", "quadrupole_coupling_size_MHz": 7.76, "highest_NQR_line_MHz": 2.23}, "O3": {"Vzz_1e21_V_per_m2": 11.2, "asymmetry": 0.36, "Vzz_axis": "towards a neighbouring Te", "isotope": "17O", "quadrupole_coupling_size_MHz": 6.91, "highest_NQR_line_MHz": 2.02}}}, "structure": {"cell": {"a": 11.068, "b": 5.331, "c": 7.458, "beta": 110.57}, "sites": [["Cd", "8f", 0.1626, 0.4754, 0.3166], ["Te", "4a", 0, 0, 0], ["O", "4e", 0, 0.1301, 0.25], ["O", "8f", 0.113, 0.2702, 0.0128], ["O", "8f", 0.1486, 0.2108, 0.6098]], "relaxed_in": "r²SCAN", "starting_structure": "a calculated one from the Alexandria database"}, "ground_state": {"method": "r²SCAN", "program": "dft", "energy_above_hull_meV_per_atom": 13, "magnetic_order": "none"}, "notes_on_the_results": {"notes": ["By Löwdin's projections, O1's p orbital along the axis of Vzz holds 1.50 electrons, and the two across it 1.82 each on average; O2's p orbital along the axis of Vzz holds 1.50 electrons, and the two across it 1.84 each on average; O3's p orbital along the axis of Vzz holds 1.53 electrons, and the two across it 1.84 each on average. These counts move charge from anions to cations, so they compare only between sites with like neighbours, and to about 0.03 electron. In our tests such counts followed large changes of a gradient, but not always those of about 10%.", "Where the asymmetry is near 1, Vzz's sign and axis say little."]}, "run_times": {"this_property": ["r²SCAN single point with electric field gradients (16 atoms, 200 k-points): 10 s on 16 vCPUs (Intel Xeon).", "r²SCAN single point (16 atoms, 200 k-points): 9 s on 16 vCPUs (AMD EPYC).", "Together these used 5.1 vCPU-minutes."]}}